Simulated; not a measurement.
{"formula": "NbMo5", "space_group": "Cmmm", "property": "plasma frequency and Fermi velocity", "method": {"name": "r²SCAN", "program": "The DFT code and BoltzTraP2 26.3.1", "known_error": "In our tests on 28 metals, its plasma frequencies missed the measured ones by 13% in the median and were mostly too high, most of all in the magnets Fe and FeSn, at 1.7 and 2.6 times the measured."}, "notes": ["BoltzTraP2 interpolated the bands from 13338 irreducible k-points. The sums over the Fermi surface are at 300 K, without spin–orbit coupling. The plasma frequency is Drude's, unscreened. All electrons are taken to have one mean free path λ, which isn't calculated. Correlations that make electrons heavier are left out."], "structure": {"cell": {"a": 4.487, "b": 9.526, "c": 4.487}, "sites": [["Nb", "2a", 0, 0, 0], ["Mo", "2c", 0.5, 0, 0.5], ["Mo", "4i", 0, 0.3313, 0], ["Mo", "4j", 0, 0.1682, 0.5]], "relaxed_in": "r²SCAN", "starting_structure": "a calculated one from the Alexandria database"}, "values": {"plasma_frequency_eV": 7.4, "rms_fermi_velocity_1e5_m_per_s": 8.27, "resistivity_times_mean_free_path_1e-16_ohm_m2": 7.86, "lowest_plasma_frequency_eV": 7.29, "highest_plasma_frequency_eV": 7.59, "resistivity_times_mean_free_path_along_best_axis_1e-16_ohm_m2": 7.65, "resistivity_times_mean_free_path_along_worst_axis_1e-16_ohm_m2": 8.31}, "ground_state": {"method": "r²SCAN", "program": "dft", "energy_above_hull_meV_per_atom": 0, "magnetic_order": "none"}, "notes_on_the_results": {"notes": ["The plasma frequency is 7.59 eV along a, 7.31 along b and 7.29 along c, with a root mean square of 7.40. On their own k-mesh, these sums have 0.49 states per eV and atom at the Fermi level.", "The resistivity times λ is 7.65 × 10⁻¹⁶ Ω m² along b, 7.67 along a and 8.31 along c, with a harmonic mean of 7.86."]}, "run_times": {"this_property": ["r²SCAN single point with band energies, 6 runs (6 atoms, 480 k-points): from 15 s (bands at 150 k-points) to 27 s (bands at 320 k-points) on 4 vCPUs (AMD EPYC), summing to 2.2 min.", "r²SCAN single point with band energies, 16 runs (6 atoms, 480 k-points): from 7 s (bands at 360 k-points) to 18 s (bands at 1,667 k-points) on 16 vCPUs (AMD EPYC), summing to 3.7 min.", "BoltzTraP2, band interpolation and Boltzmann transport, 4 runs (6 atoms): from 13 s (9 bands, 360 irreducible k-points) to 43 s (9 bands, 2,360 irreducible k-points) on 4 vCPUs (Intel Xeon), summing to 86 s.", "BoltzTraP2, band interpolation and Boltzmann transport, 2 runs (6 atoms, 9 bands): 2.0 min (6,380 irreducible k-points) and 12 min (13,338 irreducible k-points) on 32 vCPUs.", "Together these used 8.7 vCPU-hours."]}}